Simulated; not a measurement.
{"material": "amorphous SiO₂/largely crystalline HfO₂ with an oxide layer of 75% Ge and 25% Gd", "family": "dipole layers between amorphous silica and largely crystalline hafnia", "design": {"dopant": "Gd", "codopant": "Ge", "share": 75}, "added_cations_1e14_per_cm2": {"Gd": 1.81, "Ge": 5.44}, "method": "Learned potentials made this structure. NEP89 quenched the two films, and PET-MAD relaxed them, and then, with every mass set to 25 u, melted the middle of the stack at 5000 K, held it at 3200 K for 4.5 ps, cooled it to 1400 K in 9 ps and then to 100 K, and relaxed it. r²SCAN in VASP at 420 eV (PAW, Γ point, dipole correction) then relaxed it for up to 12 steps, towards 0.12 eV/Å. Atoms tagged 0 stayed where the potentials put them, and those tagged 2 moved as one body. A threshold shift is the vacuum step of a blank, which is the same stack with a layer of HfO₂, less this stack's. The learned potential is poor for open 4f shells, so it melted Y in place of Gd, and only the DFT relaxation tells the two apart. There Gd is trivalent, with its 4f electrons held in the core, so their levels are left out of the gap. Our DFT code has no PAW file of Eu, Gd or Yb with 4f in the core, so VASP calculated these cells. The undoped ones are our DFT code's.", "check_against_measurements": "This method missed its check: for six elements, differences between mean shifts were 0.32 V off, where 0.25 was allowed and predicting no change gives 0.44. That supports a large change's direction, and not its size. The other quantities are unchecked. Measured with Gd alone, in other stacks: about −0.35 V from a cap of unknown dose, though +0.11 V without the gate's silicon overlayer (Caraveo-Frescas et al., Applied Physics Letters, 2012). No measured shift was compared for Ge.", "limits": "There is no silicon channel, gate metal or fixed charge, and the layer was put at the interface by hand. The potentials have no explicit long-range electrostatics. PET-MAD's energies favour large dipoles more than r²SCAN's do, so it probably exaggerates differences between layers. The slab's free faces can set its gap. The melt's height is fixed by an assumed volume for each oxide, which the added thickness mostly repeats.", "note": "This is one small glass. Its step scatters from glass to glass by 0.6 to 1.2 V, depending on the layer, so only the mean of many is a prediction. A state's shares are of its weight inside VASP's PAW spheres, and another division would give other shares.", "zero_of_the_shifts": "The blank only adds HfO₂ to HfO₂, which should shift nothing, yet its vacuum step lies 0.26 ± 0.05 V from that of the stack with no layer, for an unknown cause. So the zero of these shifts is unsure by about that much, and those from the blank were mostly more negative than the measured ones. This layer's mean shift is negative from the blank and positive from the stack with no layer, so the calculation doesn't show which way it moves a threshold.", "threshold_shift_of_all_cells_V": {"mean": -0.176, "standard_error": 0.08, "cells": 125, "mean_from_the_stack_with_no_layer": 0.092}, "r2SCAN": {"vacuum_step_hafnia_less_silica_eV": -0.418, "slab_gap_eV": 3.66, "highest_filled_state_shares": {"O": 0.94, "Si": 0.0, "Hf": 0.06, "Gd": 0.0, "Ge": 0.0}, "lowest_empty_state_shares": {"O": 0.46, "Si": 0.04, "Hf": 0.19, "Gd": 0.06, "Ge": 0.25}, "threshold_shift_V": -1.174, "largest_force_left_eV_per_angstrom": 0.268, "dopants": {"Gd": {"effective_coordination_number": 3.62, "oxygen_bond_angstrom": 2.184, "share_of_its_oxygens_on_Si": 0.6, "share_of_its_oxygens_on_Hf": 0.3}, "Ge": {"effective_coordination_number": 4.37, "oxygen_bond_angstrom": 1.791, "share_of_its_oxygens_on_Si": 0.35, "share_of_its_oxygens_on_Hf": 0.65}}, "Si_O_Si_bridges": 41, "oxygens_on_one_Si": 14, "O_O_bonds": 0}, "structure_from_the_learned_potentials": {"cell_angstrom": [10.5, 10.5, 29.0], "elements": "O O O Si O Si O Si O O O Si Si O Si O Si O O Si O O O Si Si O O O Si Si O Si O Si O Si O Si O Si O O Si O Si O O O O Si O O O O O O O O O O Si O Si O Si O O O O O Si O O O O O Hf O Hf Hf Hf Hf O O O O Hf O O Hf O O Hf O O Hf O O Hf O O O Hf O O O O Hf O Hf Hf O O O Hf O Hf O Hf O Hf O O Hf O O O O O O O O O O Hf Hf O Hf O Hf O O Hf O O O Gd O O O Ge Ge Ge O O O O O Ge O Ge O O O Gd O Ge", "tags": "00010110010111000001011011011100011010101001101101001010110000110101000111112111221121212222221222112111212122122211121211122221211211212212211211111111111111111111111", "positions_angstrom": [[5.747, 2.725, 7.605], [1.735, 3.892, 5.637], [0.318, 4.396, 7.783], [6.131, 3.109, 9.119], [6.294, 5.914, 7.465], [2.188, 2.041, 12.701], [3.79, 4.904, 11.994], [0.259, 4.372, 6.156], [9.318, 0.576, 5.375], [6.666, 5.466, 13.293], [5.131, 6.697, 5.37], [9.688, 8.69, 11.378], [0.839, 4.898, 9.266], [2.21, 4.177, 9.815], [8.843, 1.992, 6.035], [10.344, 5.91, 5.752], [7.461, 5.685, 8.567], [9.013, 8.357, 6.015], [1.593, 8.544, 7.739], [6.736, 7.956, 10.622], [6.5, 4.325, 5.414], [5.673, 8.771, 9.712], [9.83, 10.148, 12.116], [5.953, 2.95, 6.016], [1.504, 8.02, 9.275], [6.014, 7.809, 12.077], [3.918, 0.04, 8.602], [10.112, 4.706, 10.28], [7.697, 7.373, 15.983], [4.225, 8.939, 8.962], [9.634, 3.344, 5.545], [9.035, 6.769, 6.217], [1.346, 0.962, 8.407], [3.49, 3.875, 10.768], [2.852, 5.066, 15.612], [6.416, 5.857, 5.836], [0.316, 8.64, 10.195], [2.049, 9.017, 6.256], [6.617, 1.907, 10.11], [10.226, 0.905, 8.438], [7.131, 6.417, 10.017], [4.352, 7.884, 7.708], [3.193, 3.701, 6.365], [1.29, 6.448, 9.159], [6.2, 3.945, 13.763], [0.735, 9.336, 5.399], [2.975, 8.43, 9.886], [6.406, 3.234, 12.296], [9.304, 1.963, 7.604], [6.91, 1.76, 11.722], [8.743, 6.346, 7.79], [9.842, 10.011, 7.711], [0.642, 1.997, 12.167], [4.4, 3.028, 5.452], [8.173, 8.678, 10.724], [3.531, 5.275, 6.846], [4.855, 3.82, 9.833], [3.179, 2.414, 11.468], [7.236, 1.981, 5.7], [2.794, 10.474, 6.364], [9.833, 9.723, 6.111], [7.792, 6.409, 5.262], [9.905, 1.16, 11.564], [8.554, 2.064, 11.89], [3.943, 6.858, 6.472], [9.839, 1.072, 9.967], [7.516, 4.09, 8.884], [9.202, 7.616, 15.322], [2.828, 7.73, 5.658], [3.059, 2.506, 7.487], [2.815, 0.906, 7.716], [6.384, 0.54, 12.549], [1.095, 0.902, 18.704], [4.677, 3.646, 17.313], [2.4, 3.144, 13.907], [7.368, 5.764, 16.209], [0.478, 5.639, 23.308], [4.182, 6.684, 14.189], [8.515, 3.799, 16.18], [0.636, 2.803, 19.022], [2.229, 8.303, 22.203], [7.477, 5.64, 23.308], [0.797, 9.452, 14.885], [10.122, 4.948, 15.861], [7.478, 6.892, 21.724], [3.775, 9.214, 14.992], [9.227, 8.303, 22.206], [7.558, 8.191, 17.351], [7.476, 4.168, 21.92], [5.724, 3.052, 22.21], [0.476, 9.418, 21.92], [9.226, 4.492, 23.735], [7.479, 0.387, 23.314], [7.475, 1.641, 21.732], [4.717, 1.525, 15.238], [0.477, 0.386, 23.314], [5.732, 9.74, 23.736], [2.227, 4.49, 23.738], [1.242, 5.334, 16.996], [2.231, 1.034, 16.054], [7.48, 9.421, 21.917], [5.593, 8.191, 19.975], [5.964, 5.2, 17.786], [7.23, 3.282, 14.794], [5.722, 1.684, 23.687], [10.009, 9.811, 17.187], [2.226, 6.932, 23.676], [0.494, 6.949, 19.564], [5.727, 6.935, 23.678], [3.976, 5.639, 23.306], [3.478, 2.869, 15.84], [3.974, 4.166, 21.918], [9.225, 9.738, 23.738], [9.229, 1.682, 23.687], [10.423, 6.28, 13.94], [9.325, 2.903, 19.997], [4.005, 3.04, 19.172], [2.225, 1.68, 23.689], [7.47, 7.814, 19.322], [5.725, 4.494, 23.732], [3.355, 7.489, 16.193], [5.761, 2.79, 20.043], [0.001, 7.278, 17.659], [2.225, 3.049, 22.213], [0.477, 6.891, 21.723], [3.978, 6.892, 21.723], [2.23, 9.737, 23.734], [1.866, 3.381, 17.403], [9.23, 6.933, 23.68], [3.792, 1.256, 18.279], [2.199, 7.902, 20.09], [0.477, 1.639, 21.731], [2.245, 3.163, 20.092], [4.547, 5.158, 19.361], [9.225, 3.051, 22.212], [3.956, 7.038, 19.5], [3.974, 1.64, 21.731], [5.73, 8.303, 22.204], [9.327, 8.024, 20.052], [3.979, 0.387, 23.314], [3.982, 9.419, 21.92], [7.377, 3.57, 17.855], [7.579, 2.224, 19.45], [0.477, 4.166, 21.921], [2.553, 6.548, 17.976], [1.338, 7.118, 15.616], [5.898, 10.45, 14.596], [9.343, 4.8, 13.373], [6.598, 7.941, 14.826], [7.684, 0.256, 15.677], [3.155, 5.027, 13.718], [0.117, 8.43, 16.265], [2.413, 0.322, 17.746], [9.821, 7.482, 12.431], [7.84, 0.519, 18.539], [4.715, 4.05, 14.363], [2.611, 9.123, 17.37], [1.642, 5.774, 13.248], [5.792, 6.956, 13.567], [2.543, 0.558, 13.264], [2.342, 10.25, 14.8], [0.427, 5.011, 18.922], [7.242, 5.96, 19.067], [9.458, 2.171, 16.97], [8.501, 4.532, 11.548], [4.94, 6.966, 17.36], [8.746, 0.492, 16.996]]}, "structure_after_r2SCAN": {"cell_angstrom": [10.5, 10.5, 29.0], "elements": "O O O Si O Si O Si O O O Si Si O Si O Si O O Si O O O Si Si O O O Si Si O Si O Si O Si O Si O Si O O Si O Si O O O O Si O O O O O O O O O O Si O Si O Si O O O O O Si O O O O O Hf O Hf Hf Hf Hf O O O O Hf O O Hf O O Hf O O Hf O O Hf O O O Hf O O O O Hf O Hf Hf O O O Hf O Hf O Hf O Hf O O Hf O O O O O O O O O O Hf Hf O Hf O Hf O O Hf O O O Gd O O O Ge Ge Ge O O O O O Ge O Ge O O O Gd O Ge", "tags": "00010110010111000001011011011100011010101001101101001010110000110101000111112111221121212222221222112111212122122211121211122221211211212212211211111111111111111111111", "positions_angstrom": [[5.747, 2.725, 7.605], [1.735, 3.892, 5.637], [0.318, 4.396, 7.783], [6.166, 3.105, 9.09], [6.294, 5.914, 7.465], [2.239, 2.042, 12.55], [3.843, 4.95, 11.853], [0.259, 4.372, 6.156], [9.318, 0.576, 5.375], [6.667, 5.436, 13.049], [5.131, 6.697, 5.37], [9.688, 8.655, 11.325], [0.857, 4.92, 9.241], [2.283, 4.266, 9.667], [8.843, 1.992, 6.035], [10.344, 5.91, 5.752], [7.461, 5.685, 8.567], [9.013, 8.357, 6.015], [1.593, 8.544, 7.739], [6.775, 8.004, 10.527], [6.5, 4.325, 5.414], [5.725, 8.815, 9.612], [9.785, 10.089, 12.125], [5.953, 2.95, 6.016], [1.525, 8.037, 9.28], [6.042, 7.88, 11.963], [3.918, 0.04, 8.602], [10.187, 4.649, 10.3], [7.834, 7.446, 15.715], [4.243, 8.949, 8.947], [9.634, 3.344, 5.545], [9.035, 6.769, 6.217], [1.346, 0.962, 8.407], [3.526, 3.924, 10.643], [2.951, 5.085, 15.434], [6.416, 5.857, 5.836], [0.383, 8.703, 10.212], [2.049, 9.017, 6.256], [6.681, 1.846, 9.962], [10.226, 0.905, 8.438], [7.146, 6.438, 9.99], [4.352, 7.884, 7.708], [3.193, 3.701, 6.365], [1.208, 6.487, 9.153], [6.18, 3.912, 13.536], [0.735, 9.336, 5.399], [3.012, 8.404, 9.877], [6.384, 3.192, 12.079], [9.304, 1.963, 7.604], [6.948, 1.722, 11.57], [8.743, 6.346, 7.79], [9.842, 10.011, 7.711], [0.657, 1.933, 12.13], [4.4, 3.028, 5.452], [8.219, 8.706, 10.584], [3.531, 5.275, 6.846], [4.905, 3.845, 9.76], [3.155, 2.463, 11.281], [7.236, 1.981, 5.7], [2.794, 10.474, 6.364], [9.833, 9.723, 6.111], [7.792, 6.409, 5.262], [9.905, 1.1, 11.564], [8.569, 2.041, 11.858], [3.943, 6.858, 6.472], [9.836, 1.016, 9.966], [7.516, 4.09, 8.884], [9.332, 7.69, 15.044], [2.828, 7.73, 5.658], [3.059, 2.506, 7.487], [2.815, 0.906, 7.716], [6.41, 0.442, 12.283], [1.223, 1.028, 18.487], [4.897, 3.708, 17.008], [2.458, 3.14, 13.75], [7.516, 5.83, 15.849], [0.818, 5.841, 22.928], [4.23, 6.69, 13.994], [8.725, 3.859, 15.617], [0.936, 2.947, 18.883], [2.568, 8.506, 21.824], [7.816, 5.842, 22.928], [0.926, 9.424, 14.509], [10.304, 5.095, 15.67], [7.818, 7.094, 21.345], [3.881, 9.219, 14.739], [9.567, 8.505, 21.826], [7.754, 8.191, 17.122], [7.815, 4.37, 21.54], [6.064, 3.254, 21.83], [0.816, 9.62, 21.541], [9.565, 4.694, 23.356], [7.818, 0.59, 22.934], [7.815, 1.844, 21.353], [4.777, 1.53, 14.986], [0.817, 0.589, 22.935], [6.071, 9.942, 23.356], [2.567, 4.692, 23.358], [1.397, 5.41, 16.799], [2.25, 1.071, 15.746], [7.819, 9.623, 21.537], [5.927, 8.282, 19.618], [6.221, 5.233, 17.429], [7.209, 3.229, 14.528], [6.062, 1.886, 23.307], [10.228, 9.931, 16.825], [2.565, 7.134, 23.296], [0.865, 7.16, 19.219], [6.066, 7.137, 23.298], [4.315, 5.842, 22.926], [3.584, 2.848, 15.681], [4.313, 4.369, 21.538], [9.565, 9.941, 23.359], [9.568, 1.884, 23.307], [10.498, 6.248, 13.838], [9.581, 3.11, 19.65], [4.322, 3.135, 18.879], [2.564, 1.882, 23.309], [7.794, 7.76, 19.082], [6.064, 4.696, 23.352], [3.484, 7.53, 15.937], [6.099, 2.976, 19.672], [0.17, 7.358, 17.362], [2.564, 3.252, 21.833], [0.816, 7.093, 21.343], [4.317, 7.094, 21.343], [2.569, 9.94, 23.354], [1.905, 3.437, 17.15], [9.569, 7.135, 23.3], [3.848, 1.475, 17.801], [2.576, 8.116, 19.746], [0.816, 1.842, 21.351], [2.604, 3.337, 19.782], [4.769, 5.247, 18.996], [9.565, 3.254, 21.832], [4.276, 7.151, 19.155], [4.314, 1.843, 21.351], [6.069, 8.506, 21.824], [9.653, 8.179, 19.71], [4.319, 0.589, 22.934], [4.321, 9.622, 21.54], [7.681, 3.65, 17.396], [7.879, 2.413, 19.033], [0.817, 4.369, 21.541], [2.715, 6.686, 17.723], [1.489, 7.142, 15.333], [5.945, 10.42, 14.338], [9.315, 4.696, 13.478], [6.694, 7.958, 14.594], [7.834, 0.06, 15.296], [3.187, 5.018, 13.564], [0.269, 8.496, 15.957], [2.459, 0.414, 17.449], [9.74, 7.323, 12.249], [8.129, 0.756, 18.098], [4.731, 4.051, 14.174], [2.689, 9.219, 17.069], [1.645, 5.702, 13.05], [5.844, 6.944, 13.399], [2.704, 0.557, 13.001], [2.452, 10.26, 14.532], [0.74, 5.191, 18.752], [7.458, 5.931, 18.764], [9.583, 2.174, 16.149], [8.524, 4.553, 11.536], [5.117, 7.013, 17.024], [8.921, 0.556, 16.517]]}, "run_times": ["melt and quench of 2 cells with the learned potential PET-MAD, 64 runs (167 atoms): 2,115 to 6,260 s each on 4 vCPUs (AMD EPYC, Intel Xeon).", "r²SCAN relaxation in VASP, 127 runs (167 atoms): 898 to 16,058 s each on 16 vCPUs (AMD EPYC, Intel Xeon).", "HSE06 single point in VASP, 4 runs (167 atoms): 1,691 to 2,529 s each on 16 vCPUs (AMD EPYC).", "r²SCAN relaxation in VASP, with no result as it passed its time limit: 24,004 s on 16 vCPUs (AMD EPYC)."]}